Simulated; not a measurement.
{"formula": "Hf2(PO4)2(SO4)", "space_group": "Cc", "property": "surface energy and band edges", "of": {"face": "(1 0 0)", "terminations": ["O, with PO2 at 1.22 Å beneath it as cut", "O, with O2S at 1.15 Å beneath it as cut"]}, "method": {"name": "r²SCAN on a slab", "program": "dft"}, "notes": ["The cut breaks 4.9 Hf–O (2.03 to 2.09 Å) bonds per nm², for the two new faces together.", "The slab's two sides differ, so its energy and stress are their means, and any pair of numbers is in the order of the terminations.", "The slab is bare and stoichiometric. A learned potential (PET-OMat) chose its cut.", "The values leave out spin–orbit coupling.", "The remaining notes are on the crystal's structure and ground state.", "The gap in r²SCAN is typically 20 to 30% too narrow, by our tests."], "caution": "Some of these results are doubtful; see the notes after them.", "structure": {"cell": {"a": 15.363, "b": 8.843, "c": 9.178, "beta": 124.27}, "sites": [["Hf", "4a", 0, 0.2397, 0], ["Hf", "4a", 0.2163, 0.2516, 0.6455], ["P", "4a", 0.1081, 0.0335, 0.8229], ["P", "4a", 0.2479, 0.3921, 0.3245], ["S", "4a", 0.4642, 0.1054, 0.8215], ["O", "4a", 0.0383, 0.1346, 0.8528], ["O", "4a", 0.0341, 0.0641, 0.1603], ["O", "4a", 0.0578, 0.3263, 0.4772], ["O", "4a", 0.1481, 0.3238, 0.1642], ["O", "4a", 0.1771, 0.0674, 0.483], ["O", "4a", 0.1761, 0.1324, 0.7888], ["O", "4a", 0.2485, 0.3671, 0.49], ["O", "4a", 0.2497, 0.4378, 0.7953], ["O", "4a", 0.3451, 0.3168, 0.3492], ["O", "4a", 0.3718, 0.1765, 0.804], ["O", "4a", 0.4614, 0.0576, 0.3474], ["O", "4a", 0.4623, 0.1299, 0.6622]], "relaxed_in": "r²SCAN", "starting_structure": "a calculated one from the Materials Project", "slab": {"atoms": 102, "thickness_A": 19.0, "surface_cell": {"a": 8.84, "b": 9.18, "gamma": 90.0}}}, "values": {"mean_surface_energy_J_per_m2": null, "ionisation_energy_eV": null, "electron_affinity_eV": null}, "ground_state": {"method": "r²SCAN", "program": "dft", "energy_above_hull_meV_per_atom": 0, "magnetic_order": "none"}, "notes_on_the_results": {"notes": ["As cut, the slab has an electric field inside, from a polar cut or from charge that passes between its sides, and it wasn't relaxed. Another termination of this face needn't have one. Such a field tilts a slab's levels, and makes its energy depend on its thickness. So its figures are unreliable, and none is given as a value."], "on_the_method": {"known_error": "None applies, since it gives no value."}}, "run_times": {"this_property": ["The learned potential PET-OMat, first guess at the structure, which DFT may not use (34 atoms): 11 s on 4 vCPUs (Intel Xeon).", "The learned potential PET-OMat, screening and relaxations of candidate slabs, 7 runs: from 2.4 min (at most 128 atoms, 1 face) to 23 min (at most 128 atoms, 12 faces) on 16 vCPUs, summing to 47 min.", "r²SCAN single point, 26 runs: from 13 s (34 atoms, 36 k-points) to 19 min (170 atoms, 35 k-points, cell with vacuum) on 16 vCPUs, summing to 1.7 h.", "r²SCAN relaxation in a fixed cell, 3 runs (cell with vacuum): from 2.7 min (68 atoms, 4 k-points, 28 steps) to 3.6 min (102 atoms, 20 k-points, 5 steps) on 16 vCPUs, summing to 9.4 min.", "r²SCAN single point with band energies (102 atoms, 42 k-points, bands at 17 k-points, cell with vacuum): 5.0 min on 16 vCPUs (AMD EPYC).", "r²SCAN single point with band energies (34 atoms, 16 k-points, bands at 1 k-point): 28 s on 4 vCPUs (Intel Xeon).", "HSE06 single point with band energies (34 atoms, 16 k-points, bands at 3 k-points): 83 s on 16 vCPUs (Intel Xeon).", "HSE06 single point (68 atoms, 9 k-points, cell with vacuum): 4.8 min on 16 vCPUs (Intel Xeon).", "Together these used 46 vCPU-hours.", "These runs were for 6 cuts of its faces together."]}}